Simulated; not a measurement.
{"formula": "La6RhBr10", "space_group": "P-1", "property": "refractive index and optical absorption", "method": {"name": "r²SCAN+rVV10 by independent particles, moved to HSE06's gap, without excitons, local fields, phonons or spin–orbit coupling", "program": "dft", "known_error": "We have no test on magnets, and in our tests on 54 other crystals with direct gaps over 1.2 eV, it missed the refractive index measured below the gap by 3% on average."}, "notes": ["The onsets share the error of HSE06's gap. We have no test on such magnets, and in our tests on 44 magnetic insulators of 3d metals HSE06 missed the measured gap by 0.7 eV on average.", "Coordinates of k are in the reciprocal axes of the conventional cell.", "The remaining notes are on the crystal's structure and ground state.", "r²SCAN+rVV10 can choose the wrong magnetic order, or give one to a crystal that really has none."], "caution": "Some of these results are doubtful; see the notes after them.", "structure": {"cell": {"a": 7.728, "b": 9.489, "c": 9.572, "alpha": 111.23, "beta": 97.37, "gamma": 108.11}, "sites": [["La", "2i", 0.0159, 0.6945, 0.8959], ["La", "2i", 0.1354, 0.049, 0.7475], ["La", "2i", 0.3866, 0.1599, 0.2034], ["Rh", "1a", 0, 0, 0], ["Br", "2i", 0.0987, 0.3746, 0.8321], ["Br", "2i", 0.1811, 0.723, 0.6278], ["Br", "2i", 0.2641, 0.0677, 0.4548], ["Br", "2i", 0.3897, 0.491, 0.2868], ["Br", "2i", 0.4423, 0.8246, 0.0766]], "relaxed_in": "r²SCAN+rVV10", "starting_structure": "a guess, made by putting other elements into another crystal's structure, and relaxing or resizing it with learned potentials"}, "values": {"refractive_index_at_long_wavelengths": 2.9, "electronic_permittivity": 8.38, "refractive_index_at_589_nm": 1.94, "refractive_index_at_589_nm_by_polarisation": {"at 45° from a": 1.77, "at 36° from c": 1.9, "at 19° from b": 2.15}, "birefringence_at_long_wavelengths": 0.348, "birefringence_at_589_nm": 0.377, "abbe_number": null, "onset_of_direct_absorption_at_1_per_μm_eV": 0.56, "onset_above_band_gap_eV": 0.1, "onset_of_direct_absorption_at_10_per_μm_eV": 1.09, "direct_absorption_at_589_nm_per_μm": 10, "efficiency_of_an_ideal_solar_cell_0.5_μm_thick_by_direct_absorption_percent": 12.4}, "ground_state": {"method": "r²SCAN+rVV10", "program": "dft", "energy_above_hull_meV_per_atom": 38, "magnetic_order": "ferromagnetic", "kind_of_order_is_decided_in_this_method": false}, "notes_on_the_results": {"notes": ["Every transition is moved up by 0.30 eV, which makes the least direct gap 0.54 eV, as in HSE06. The band gap in HSE06 is 0.46 eV, and without phonons nothing is absorbed between the two.", "The transition across r²SCAN+rVV10's least direct gap, at a point near k = (0.35, −0.19, 0.01), is weak: its Kane energy 2|p|²/m is 0.03 eV, as a mean over polarisations. No transition at that point up to 3.0 eV higher has a mean Kane energy of 1 eV.", "Some polarisation reaches 1 per μm at 0.54 eV, and at 0.73 eV all of them do, a spread of 0.18 eV. The first polarisation lies at 19° from b and the last at 29° from a, 75° apart.", "Up to 8 eV, the mean ε₂, smoothed by 0.1 eV, has 5 peaks, of which the lowest in energy and the most prominent are 7.3 at 1.2 eV, 4.6 at 3.9 eV, 3.2 at 4.9 eV and 5.2 at 5.8 eV.", "Light of 589 nm lies above the direct gap, so the index there is the real part of a complex one, which we haven't tested and which can change fast with the wavelength. The mean index doesn't rise from 656 nm to 486, where it is 1.95 and 1.83, so it has no Abbe number.", "Sunlight (AM1.5G) offers 66.8 mA/cm² above the band gap of 0.46 eV, of which a film 500 nm thick on a mirror, with no reflection at its front, absorbs 64.0 by direct transitions. With only the radiative loss of a perfect absorber with that gap, a film's efficiency would be 12.4%. That is as uncertain as the absorption near the edge.", "The shift exceeds the gap that it corrects, so the strength of the absorption near the edge is uncertain. Where that absorption is strong, the index is uncertain too, even at long wavelengths. In a magnet one shift for all transitions is crude, and those within an ion's own shell, which colour many such crystals, are missing. r²SCAN+rVV10 misplaces the f levels of La, so the transitions from or to them are unreliable.", "The remaining notes are on the crystal's structure and ground state.", "The magnetic order is undecided, since a rougher run with opposed spins, which are slight within the atomic spheres, ended near or below parallel spins and wasn't followed up.", "In r²SCAN+rVV10, a gap as narrow as this crystal's is often half the real one, or less."]}, "run_times": {"this_property": ["HSE06 single point with band energies, 3 runs (17 atoms, 18 k-points, spin-polarised): from 94 s (bands at 9 k-points) to 1.9 min (bands at 7 k-points) on 32 vCPUs (Intel Xeon), summing to 5.1 min.", "PBEsol+U single point (17 atoms, 8 k-points, spin-polarised): 33 s on 4 vCPUs (Intel Xeon).", "HSE06 single point (17 atoms, 18 k-points, spin-polarised): 59 s on 32 vCPUs (Intel Xeon).", "r²SCAN+rVV10 single point with independent-particle optics (17 atoms, 80 k-points, 256 bands, k·p interpolation between the k-points, spin-polarised): 4.6 min on 16 vCPUs (Intel Xeon).", "r²SCAN+rVV10 single point with independent-particle optics (17 atoms, 80 k-points, 1 k-point for the optics, 100 empty bands, spin-polarised): 2.3 min on 16 vCPUs (Intel Xeon).", "Together these used 5.1 vCPU-hours."]}}